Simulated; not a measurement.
{"formula": "Co7Ni2Ir", "space_group": "C2/m", "property": "Mössbauer parameters", "of": {"nucleus": "193Ir"}, "method": {"name": "r²SCAN", "program": "dft", "known_error": "These runs use the DFT code's usual PAW data, as the ground state did."}, "notes": ["The hyperfine field rests on the calculated magnetic order, leaves out its orbital and dipolar parts, which can be as large, and isn't given as a value. It has hardly been tested at this nucleus, and may be several times off.", "Spin–orbit coupling is left out, which can move the gradients at and beside Ir. In our tests it moved some heavy elements' by next to nothing, and Bi's in Bi₂Se₃ by over half.", "The gradients are those of the magnetic state, whose order, uneven filling of the orbitals or slight distortion can give a site a gradient or an asymmetry that the structure's symmetry forbids.", "The remaining notes are on the crystal's structure and ground state.", "r²SCAN puts the magnetic metals Cr, Fe and Co too low in energy beside many of their compounds, so one that has been made can seem unstable, most of all where that element is among its competing phases.", "r²SCAN can give a metal moments that are too large, or that the real one lacks, and can choose the wrong order."], "structure": {"cell": {"a": 13.172, "b": 2.559, "c": 6.884, "beta": 105.13}, "sites": [["Co", "2a", 0, 0, 0], ["Co", "4i", 0.2017, 0, 0.6002], ["Co", "4i", 0.3964, 0, 0.7084], ["Co", "4i", 0.398, 0, 0.189], ["Ni", "4i", 0.2024, 0, 0.1012], ["Ir", "2c", 0, 0, 0.5]], "relaxed_in": "r²SCAN", "starting_structure": "a calculated one from the Alexandria database"}, "values": {"sites": {"Ir": {"isomer_shift_mm_per_s": 0.97, "quadrupole_splitting_mm_per_s": -1.46, "Vzz_1e21_V_per_m2": -9.23, "asymmetry": 0.41, "Vzz_axis": "along b (towards a neighbouring Ir)", "contact_hyperfine_field_T": null}}}, "ground_state": {"method": "r²SCAN", "program": "dft", "energy_above_hull_meV_per_atom": 58, "magnetic_order": "ferromagnetic"}, "notes_on_the_results": {"notes": ["The parameters are for atoms at rest. Velocities are for the γ ray of 73 keV. The splitting has the sign of eQVzz, for the ground level's tabulated quadrupole moment Q of +751 mb (Stone, IAEA, INDC(NDS)-0833, 2021).", "At Ir the calculation gives a contact hyperfine field of −56.6 T, counted as positive along the crystal's net spin moment.", "By Löwdin's projections in the DFT code, Ir's d orbitals hold 8.10 electrons, and dxy + dx²−y² − (dxz + dyz)/2 − dz² is +0.10, with z along the axis of Vzz. These counts move charge from anions to cations, so they compare only between sites with like neighbours, and to about 0.03 electron. A positive imbalance makes Vzz more positive, but uneven p orbitals, which aren't counted, often outweigh it.", "The isomer shift is against Ir metal, from the density at the nucleus by a straight line that is fitted to the measured shifts of 7 sites. So few sites make the known error itself unsure, and five of them are complex ions, which we calculated in salts of our own choice."]}, "run_times": {"this_property": ["r²SCAN single point with electric field gradients (10 atoms, 3,840 k-points, spin-polarised): 6.0 min on 16 vCPUs (Intel Xeon).", "r²SCAN single point with electric field gradients on a coarser k-mesh as a check (10 atoms, 1,875 k-points, spin-polarised): 2.7 min on 16 vCPUs (Intel Xeon).", "r²SCAN single point (10 atoms, 784 k-points, spin-polarised): 89 s on 16 vCPUs (AMD EPYC).", "Together these used 2.7 vCPU-hours."]}}